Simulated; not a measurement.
{"formula": "Ta2NiS6", "space_group": "C2/m", "property": "one free layer's structure and bands, and the energy to peel it off the crystal", "method": {"name": "r²SCAN+rVV10", "program": "dft", "known_error": "In our tests its exfoliation energies lay within the wide scatter of measurements for three crystals and 35% under the one measurement for a fourth, and of gapless layers only graphene has been compared, whose work function it put 0.3 eV too low."}, "notes": ["The layer's values leave out spin–orbit coupling.", "The shortest contact between the crystal's layers is S–S.", "The layer was relaxed with about 14 Å of vacuum between its images, keeping its symmetry, and wasn't tested for distortions or unstable vibrations. Its cell is converged to about 0.3% by its stress, with any steps made between relaxations in fixed cells.", "The space group and the ground state are the bulk crystal's, as are the sizes of the errors in the later notes, though their warnings about the method hold for the layer too."], "caution": "Some of these results are doubtful; see the notes after them.", "structure": {"free_layer": {"layer_group_in_its_standard_setting": "c2/m11", "cell": {"a": 3.276, "b": 8.971, "gamma": 100.52}, "columns": ["element", "x", "y", "height_Å"], "atoms": [["Ni", 0.0, 0.0, 0.0], ["Ta", 0.3516, 0.7032, -0.456], ["Ta", 0.6484, 0.2968, 0.456], ["S", 0.9265, 0.853, -1.764], ["S", 0.7574, 0.5149, -1.303], ["S", 0.1027, 0.2054, -1.233], ["S", 0.8973, 0.7946, 1.233], ["S", 0.2426, 0.4851, 1.303], ["S", 0.0735, 0.147, 1.764]], "relaxed_in": "r²SCAN+rVV10"}, "bulk_crystal": {"cell": {"a": 11.937, "b": 3.279, "c": 9.891, "beta": 117.78}, "sites": [["Ni", "2a", 0, 0, 0], ["Ta", "4i", 0.3177, 0, 0.71], ["S", "4i", 0.0077, 0, 0.2266], ["S", "4i", 0.2069, 0, 0.1184], ["S", "4i", 0.3412, 0, 0.4616]], "relaxed_in": "r²SCAN+rVV10", "starting_structure": "a calculated one, made by putting other elements into a structure from the Materials Project or the Crystallography Open Database and relaxing it with the learned potential PET-OMat"}}, "values": {"exfoliation_energy_meV_per_Å2": 21.5, "exfoliation_energy_meV_per_atom": 69, "layer_band_gap_eV": 0.0, "layer_states_at_fermi_level_per_eV_per_atom": 0.14, "layer_band_overlap_eV": 0.22, "layer_work_function_eV": 5.74, "layer_magnetic_order": "none", "layer_thickness_between_outermost_nuclei_Å": 3.53, "layer_strain_when_freed_percent": {"least": -0.4, "greatest": -0.1}, "layer_spacing_in_the_crystal_Å": 5.9, "shortest_contact_between_layers_Å": 3.39}, "ground_state": {"method": "r²SCAN+rVV10", "program": "dft", "energy_above_hull_meV_per_atom": 0, "magnetic_order": "none"}, "notes_on_the_results": {"notes": ["The layer's bands overlap only slightly, and the method makes gaps too narrow, so the real layer may have one."]}, "run_times": {"this_property": ["r²SCAN+rVV10 single point, 14 runs (9 atoms): from 11 s (102 k-points, cell with vacuum) to 35 s (102 k-points, spin-polarised, cell with vacuum) on 16 vCPUs (AMD EPYC), summing to 5.9 min.", "r²SCAN+rVV10 relaxation in a fixed cell, 4 runs (9 atoms, 102 k-points, cell with vacuum): from 16 s to 20 s (both of those: 4 steps) on 16 vCPUs (AMD EPYC), summing to 71 s.", "r²SCAN+rVV10 single point with band energies, 3 runs (9 atoms, 119 k-points, cell with vacuum): from 14 s (bands at 15 k-points) to 20 s (bands at 157 k-points) on 16 vCPUs (AMD EPYC), summing to 49 s.", "Together these used 2.1 vCPU-hours."]}}